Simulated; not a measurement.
{"material": "amorphous C₆₃H₂₂Si₉N₆ at 2.760 g/cm³", "nominal_atomic_percent": {"C": 63.0, "H": 22.0, "N": 6.0, "Si": 9.0}, "how_its_cells_were_made": "Learned potentials (NEPs) cooled 6 melts of about 117 atoms (starting temperature 4000 K) at 8.8 to 35 K/ps, at the stated density. Of several coolings of each, the amorphous one of lowest energy was annealed by the learned potential PET-MAD. The amorphous ones were 5 from NEP89. VASP, in r²SCAN+rVV10 without spin, then relaxed each glass's atoms at 0 K. Springs hindered gas molecules from forming while it was hot. The density is an input. So fast a quench leaves far more dangling bonds than a real film has, and the composition may really crystallise or unmix.", "remarks": ["Some of these results are doubtful; see the notes after them."], "cell": "Number 2 of 5. One cell's values scatter about the glass's.", "atoms_in_the_cell": {"C": 73, "H": 25, "N": 7, "Si": 10}, "structure": {"method": "A learned potential's quench, last relaxed in r²SCAN+rVV10 by our DFT code.", "cubic_cell_side_angstrom": 9.168, "positions_angstrom": {"C": [[3.7, 2.46, 0.76], [3.97, 4.65, 0.27], [5.81, 2.0, 6.88], [1.28, 4.23, 2.07], [3.98, 3.25, 2.07], [0.9, 1.93, 8.37], [9.05, 6.11, 1.38], [6.78, 5.4, 0.3], [8.31, 3.1, 6.36], [4.34, 7.89, 4.35], [2.2, 6.86, 2.02], [7.12, 7.78, 8.03], [4.48, 6.47, 6.25], [0.9, 8.27, 0.65], [3.28, 8.82, 1.16], [1.8, 0.12, 1.2], [7.67, 1.68, 0.38], [5.1, 9.01, 5.07], [2.75, 4.16, 5.45], [7.19, 5.59, 3.27], [7.53, 3.86, 7.38], [4.59, 7.0, 1.97], [1.13, 6.84, 0.99], [4.48, 6.53, 4.91], [0.16, 4.95, 2.2], [4.31, 1.08, 5.13], [1.65, 3.13, 2.94], [5.89, 7.19, 8.09], [3.36, 7.32, 1.2], [5.22, 1.11, 1.87], [9.13, 2.19, 0.41], [4.76, 8.1, 2.95], [1.32, 3.1, 7.58], [3.76, 9.17, 8.86], [1.82, 6.23, 8.87], [0.78, 3.14, 4.15], [5.18, 1.78, 0.48], [9.16, 8.36, 8.84], [7.99, 6.16, 0.36], [4.16, 4.64, 1.66], [8.57, 3.65, 4.01], [6.28, 3.89, 4.73], [3.15, 3.06, 3.28], [1.43, 3.73, 5.34], [5.71, 6.05, 8.81], [1.43, 7.19, 6.57], [3.24, 6.82, 8.89], [3.16, 4.41, 6.75], [5.06, 3.35, 5.01], [2.26, 8.34, 6.97], [5.5, 8.75, 6.45], [6.76, 3.98, 0.91], [4.79, 7.64, 7.14], [4.28, 5.71, 8.57], [0.61, 3.45, 6.44], [1.16, 6.3, 7.55], [2.61, 3.63, 7.76], [4.98, 0.72, 8.64], [4.14, 0.19, 2.27], [6.13, 5.06, 3.95], [8.34, 4.69, 3.21], [4.6, 5.37, 3.94], [4.29, 5.27, 7.08], [6.3, 3.07, 7.82], [8.14, 7.33, 8.78], [6.46, 2.65, 0.12], [5.55, 0.72, 7.4], [3.83, 4.02, 4.4], [4.43, 5.64, 2.5], [5.07, 2.17, 5.73], [3.42, 3.53, 8.96], [7.6, 3.17, 4.97], [3.45, 8.01, 7.95]], "H": [[6.7, 8.12, 1.13], [8.18, 4.02, 8.23], [2.35, 5.93, 2.53], [5.21, 4.71, 6.91], [7.59, 0.87, 8.83], [7.27, 4.85, 7.03], [0.44, 5.51, 7.37], [5.46, 7.02, 1.33], [1.97, 7.6, 2.78], [5.98, 0.06, 4.46], [1.87, 5.18, 9.07], [0.68, 2.14, 4.51], [7.78, 3.85, 1.25], [7.16, 6.03, 5.74], [4.97, 2.98, 2.41], [0.76, 5.47, 4.72], [8.24, 2.06, 6.66], [6.22, 3.99, 1.84], [3.26, 8.05, 4.43], [7.38, 2.12, 4.74], [2.56, 1.75, 6.8], [5.82, 8.27, 3.02], [5.48, 3.74, 7.91], [1.93, 4.4, 1.24], [9.14, 3.27, 0.53]], "N": [[6.08, 1.43, 2.76], [1.89, 0.55, 4.44], [8.81, 1.08, 3.04], [0.05, 7.72, 3.79], [7.31, 8.38, 1.89], [8.75, 0.15, 5.98], [7.81, 6.79, 5.73]], "Si": [[0.26, 6.73, 5.19], [8.08, 7.11, 2.66], [3.29, 1.25, 3.64], [0.89, 1.57, 1.98], [7.48, 0.88, 2.04], [0.24, 0.13, 4.31], [2.47, 1.28, 9.14], [2.74, 0.59, 5.94], [7.36, 8.31, 6.36], [0.57, 0.25, 7.48]]}}, "density": {"method": "It's an input.", "g_per_cm3": 2.76}, "pressure": {"method": "The static pressure at that density, in r²SCAN+rVV10 by our DFT code.", "known_error": "It was within 1.5 GPa of VASP's in 19 films. It depends on the quench, and isn't a prediction of a deposited film's stress.", "caution": "Some of these results are doubtful; see the notes after them.", "gpa": 19.4, "notes_on_the_results": {"caution": ["At this density the quenched network is strongly compressed, so the values below aren't those of a film that is free of stress."]}}, "thermal_conductivity": {"method": "Calculated by the harmonic theory of Allen and Feldman, in r²SCAN+rVV10 without spin, by our plane-wave PAW DFT code. That relaxed the cell's atoms again at its volume, to 0.003 eV/Å, and found its force constants by perturbation theory, at 500 eV and the k-point (¼, ¼, ¼). They were interpolated to 4×4×4 wavevectors, with the long-ranged forces of the Born charges. A mode's diffusivity sums its couplings to the others by the heat flux, and we gave that sum's delta function a Gaussian's standard deviation of 2.6 meV, which is four spacings of the lower half of the modes. The modes have Bose–Einstein statistics, and the structure is frozen at every temperature. Anharmonicity, the long free paths of sound waves, any electrons' heat and a film's interfaces are left out.", "known_error": "It failed its check, and can read far too low. For 17 films of silicon nitride, silicon and carbon at room temperature, it gave a median 0.7 of the measured value, and 0.4 to 1.0 for eight in ten. It told them apart no better than one constant does. Hydrogenated silicon came out at a third of the measured value, and a bulk diamond-like carbon at under a tenth. Three carbon films read 0.8 to 1.5 at room temperature, and 0.4 to 0.9 at 100 K.", "cautions": ["Some of these results are doubtful; see the notes after them."], "at_300_k_w_per_m_k": 1.46, "along_x_y_and_z_at_300_k_w_per_m_k": [1.54, 1.36, 1.49], "by_temperature_w_per_m_k": {"100 K": 0.395, "150 K": 0.713, "200 K": 1.01, "250 K": 1.26, "300 K": 1.46, "400 K": 1.77, "500 K": 1.97, "600 K": 2.1}, "notes_on_the_results": {"cautions": ["In this cell, halving or doubling the Gaussian changes the value at 100 K by 19%."]}}, "dielectric_response": {"method": "Perturbation theory in r²SCAN+rVV10 by our DFT code, on a shifted 2×2×2 mesh, with the ions' part from the harmonic modes at Γ. One soft mode can dominate that part in a cell.", "known_error": "These weren't checked against measurements, and defect levels in a quenched cell's gap can inflate them. In 16 cells the electronic constant was a median 7% above that of a method in VASP, and the static one 11%.", "electronic_dielectric_constant": 7.24, "static_dielectric_constant": 8.99, "mean_born_charges_e": {"C": -0.19, "H": 0.05, "N": -2.54, "Si": 3.08}}, "notes_on_the_results": {"remarks": ["1 of the 6 melts ended with crystallites or stacked layers, and is left out."]}, "run_times": ["r²SCAN+rVV10 relaxation, perturbation theory with a field and Allen–Feldman sums in our DFT code (115 atoms): 473 s on 16 vCPUs (AMD EPYC)."]}